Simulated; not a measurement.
{"formula": "Rb2PbSeS", "space_group": "P2_1/m", "property": "refractive index and optical absorption", "method": {"name": "r²SCAN+rVV10 by independent particles, moved to HSE06's gap, without excitons, local fields, phonons or spin–orbit coupling", "program": "dft", "known_error": "In our tests on 54 crystals with direct gaps over 1.2 eV, it missed the refractive index measured below the gap by 3% on average, while Abbe numbers were about a quarter too high, and absorption near the edge was often only half the measured."}, "notes": ["If p, d or f levels of Pb form a band edge, spin–orbit coupling mixes them, which can brighten a weak or forbidden transition, though not one that parity forbids, and can shrink the spread between polarisations.", "The onsets share the error of HSE06's gap. In our tests on 56 compounds of Tl, Pb or Bi, HSE06 without spin–orbit coupling missed the measured gap by 0.5 eV on average, and was usually too wide.", "The remaining notes are on the crystal's structure and ground state.", "With spin–orbit coupling a gap in r²SCAN+rVV10 is usually too narrow, so it needn't be nearer the real one than the gap without."], "caution": "Some of these results are doubtful; see the notes after them.", "structure": {"cell": {"a": 9.246, "b": 4.392, "c": 9.69, "beta": 101.82}, "sites": [["Rb", "2e", 0.1392, 0.25, 0.3888], ["Rb", "2e", 0.293, 0.25, 0.9107], ["Pb", "2e", 0.5155, 0.25, 0.3651], ["Se", "2e", 0.6287, 0.25, 0.8063], ["S", "2e", 0.7857, 0.25, 0.343]], "relaxed_in": "r²SCAN+rVV10", "starting_structure": "a calculated one from the Alexandria database"}, "values": {"refractive_index_at_long_wavelengths": 2.26, "electronic_permittivity": 5.1, "refractive_index_at_589_nm": 2.65, "refractive_index_at_589_nm_by_polarisation": {"at 12° from a": 2.37, "at 24° from c": 2.73, "along b": 2.87}, "birefringence_at_long_wavelengths": 0.242, "birefringence_at_589_nm": 0.494, "abbe_number": null, "onset_of_direct_absorption_at_1_per_μm_eV": 2.02, "onset_above_band_gap_eV": 0.28, "onset_of_direct_absorption_at_10_per_μm_eV": 2.66, "direct_absorption_at_589_nm_per_μm": 4.5, "efficiency_of_an_ideal_solar_cell_0.5_μm_thick_by_direct_absorption_percent": 18.2}, "ground_state": {"method": "r²SCAN+rVV10", "program": "dft", "energy_above_hull_meV_per_atom": 16, "magnetic_order": "none"}, "notes_on_the_results": {"notes": ["Every transition is moved up by 0.34 eV, which makes the least direct gap 2.01 eV, as in HSE06. The band gap in HSE06 is 1.75 eV, and without phonons nothing is absorbed between the two.", "The transition across r²SCAN+rVV10's least direct gap, at Γ, is weak: its Kane energy 2|p|²/m is 0.32 eV, as a mean over polarisations. The first transition at that point whose mean Kane energy is 1 eV or more lies 0.92 eV higher.", "Some polarisation reaches 1 per μm at 2.01 eV, and at 2.79 eV all of them do, a spread of 0.78 eV. The first polarisation lies nearly perpendicular to the ab plane and the last at 3° from a, 83° apart.", "Up to 9 eV, the mean ε₂, smoothed by 0.1 eV, has peaks of 7.8 at 3.4 eV and 6.6 at 5.1 eV.", "Light of 589 nm lies above the direct gap, so the index there is the real part of a complex one, which we haven't tested and which can change fast with the wavelength. The mean index rises by 0.2800 from 656 to 486 nm, for an Abbe number of 5.9, which doesn't count, since the crystal absorbs at or near those wavelengths.", "Sunlight (AM1.5G) offers 21.1 mA/cm² above the band gap of 1.75 eV, of which a film 500 nm thick on a mirror, with no reflection at its front, absorbs 13.8 by direct transitions. With only the radiative loss of a perfect absorber with that gap, a film's efficiency would be 18.2%.", "Spin–orbit coupling, which is left out, narrows the least direct gap by 0.16 eV, and may move the onsets by as much. The absorption at 589 nm could then be much stronger.", "The remaining notes are on the crystal's structure and ground state.", "Spin–orbit coupling narrows the gap in r²SCAN+rVV10 little, if at all. In our tests on such compounds of Pb, Bi or Po, that gap was typically 20 to 30% narrower than HSE06's, which may itself be too wide."]}, "run_times": {"this_property": ["HSE06 single point with band energies (10 atoms, 48 k-points, bands at 4 k-points): 22 s on 32 vCPUs (AMD EPYC).", "r²SCAN+rVV10 single point with independent-particle optics (10 atoms, 48 k-points, 119 bands, k·p interpolation between the k-points): 74 s on 4 vCPUs (AMD EPYC).", "r²SCAN+rVV10 single point with independent-particle optics (10 atoms, 48 k-points, 1 k-point for the optics, 22 empty bands): 40 s on 4 vCPUs (AMD EPYC).", "Together these used 19 vCPU-minutes."]}}